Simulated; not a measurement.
{"formula": "Ir0.476Rh1.524P", "space_group": "Fm-3m", "property": "random alloy", "of": {"alloy": "(Ir1-xRhx)2P", "x": 0.762}, "method": {"name": "r²SCAN on a special quasirandom cell of 63 atoms, at 0 K and without the entropy of mixing", "program": "The DFT code, and icet 4.0 for the arrangement", "known_error": "We have no test on such alloys, and in our tests on eight alloys of two metals, the mixing energy missed the measured or fitted one by 17 meV per atom on average, and by 48 in Cu–Au."}, "notes": ["Neither end member was found to have moments, and the cell was calculated without spin.", "The distances are means over each shared site's 4 nearest atoms.", "The formation energy is relative to fcc Rh, fcc Ir and black P (measured enthalpies usually start from red P or else from white P, which lies higher)."], "structure": {"cell": {"a": 5.517}, "sites": [[{"Ir": 0.238, "Rh": 0.762}, "8c", 0.25, 0.25, 0.25], ["P", "4a", 0, 0, 0]], "relaxed_in": "r²SCAN", "starting_structure": "one between the relaxed Ir2P and Rh2P, both begun in the structure of Ir2P, which is a measured one from the Crystallography Open Database"}, "values": {"mixing_energy_meV_per_atom": -2.5, "interaction_parameter_eV_per_shared_site": -0.021, "formation_energy_eV_per_atom": -0.759, "density_g_per_cm3": 11.05, "volume_Å3_per_atom": 13.99, "volume_above_vegards_law_percent": 0.0, "mean_nearest_neighbour_distances_Å": {"Ir–P": 2.38, "Rh–P": 2.39}}, "ground_state": {"method": "r²SCAN", "program": "dft", "energy_above_hull_meV_per_atom": 0}, "notes_on_the_results": {"notes": ["The mixing energy takes the end members on the cell's own k-points, and would be −2.7 meV per atom with them on their usual meshes. In our tests on small cells of metals, the k-points left errors of up to 4 meV per atom in the mixing energy.", "The structure is the supercell's average, in Ir2P's symmetry, and the atoms lie up to 0.02 Å from its sites. A learned potential took the relaxation's first steps, and DFT finished it."]}, "run_times": {"this_property": ["r²SCAN single point, 10 runs (3 atoms): from 4 s (9×9×9 k-mesh, light settings) to 32 s (2,520 k-points) on 4 vCPUs (AMD EPYC), summing to 1.7 min.", "r²SCAN single point (63 atoms, 120 k-points): 3.8 min on 16 vCPUs (AMD EPYC).", "r²SCAN relaxation, 4 runs (3 atoms): from 6 s (1,024 k-points, 3 steps) to 11 s (17×17×17 k-mesh, 5 steps) on 4 vCPUs (AMD EPYC), summing to 35 s.", "r²SCAN relaxation (63 atoms, 60 k-points, 4 steps): 3.4 min on 16 vCPUs (AMD EPYC).", "r²SCAN single point with band energies, 2 runs (3 atoms, 1,024 k-points, bands at 177 k-points): 6 s each on 4 vCPUs (AMD EPYC).", "r²SCAN single point with density of states (3 atoms, 15×15×15 k-mesh): 11 s on 4 vCPUs (AMD EPYC).", "r²SCAN+SOC single point with density of states (3 atoms, 15×15×15 k-mesh): 8 s on 16 vCPUs (AMD EPYC).", "The learned potential PET-MAD, first guess at the structure, which DFT may not use (3 atoms): 10 s on 4 vCPUs (Intel Xeon).", "The learned potential PET-MAD, relaxations of the shaken end members, with the choice of their supercell (63 atoms): 28 s on 4 vCPUs (Intel Xeon).", "icet and the learned potential PET-MAD, search for a special quasirandom structure, and its relaxation to start DFT from (63 atoms): 26 s on 4 vCPUs (Intel Xeon).", "Together these used 2.2 vCPU-hours.", "Of these, the runs added for a random alloy's supercell (methods run: r²SCAN, a learned potential) used 2.2 vCPU-hours.", "A calculation may also rest on runs that weren't added for it.", "Its runs, timed or not, include those on its pure end members."]}}